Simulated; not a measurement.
{"formula": "BaW2O6", "space_group": "C2/m", "property": "quasiparticle band gap", "method": {"name": "G₀W₀ from r²SCAN, without phonons or spin–orbit coupling", "program": "VASP 6.6.1", "known_error": "We have no test on such magnets, and in our tests on 16 magnetic insulators of 3d metals, G₀W₀ from r²SCAN missed the measured gap, mostly an optical one, by 0.35 eV on average and by 1.1 at worst, and was usually too narrow."}, "notes": ["The d orbitals of W are filled as in the ground state, but neither r²SCAN nor G₀W₀ has a U.", "The least direct gap is taken within one spin.", "Spin–orbit coupling on W could move the gap by tenths of an eV or more, either way.", "VASP gives the quasiparticle levels, in the ground state's magnetic order, and our own scripts extrapolate them in k-points and basis and interpolate them between k-points.", "Coordinates of k are in the reciprocal axes of the conventional cell.", "The remaining notes are on the crystal's structure and ground state.", "The gap in r²SCAN+U may be too narrow, but a U on Mo or W can also open a gap in a crystal that is really a metal.", "The magnetic orders were compared without spin–orbit coupling, which is strong on W, and can change which is lowest.", "r²SCAN+U can choose the wrong magnetic order, or give one to a crystal that really has none.", "A U can give moments to a compound with one d electron that really has none, as it does the metal SrVO₃, and VO₂, whose ions really pair."], "caution": "Some of these results are doubtful; see the notes after them.", "values": {"band_gap_eV": 1.67, "gap_type": "indirect", "valence_top_at": "zone-boundary point k = (0, 0, 0.5)", "conduction_bottom_at": "zone-boundary point k = (0.5, 0.5, 0)", "least_direct_gap_eV": 1.78, "least_direct_gap_at": "near k = (0.38, 0.13, 0.05)", "numerical_error_eV": 0.07, "band_gap_with_spin_orbit_eV": null, "band_gap_in_r²SCAN_eV": 0.67, "distance_between_the_two_spins'_valence_tops_eV": 3.42, "distance_between_the_two_spins'_conduction_bottoms_eV": 0.22, "quasiparticle_weight_at_valence_top": 0.71, "quasiparticle_weight_at_conduction_bottom": 0.73}, "structure": {"cell": {"a": 5.131, "b": 9.695, "c": 5.674, "beta": 92.83}, "sites": [["Ba", "2a", 0, 0, 0], ["W", "4h", 0, 0.3424, 0.5], ["O", "4i", 0.3948, 0, 0.697], ["O", "8j", 0.1922, 0.1902, 0.3121]], "relaxed_in": "r²SCAN+U (U = 3 eV on W)", "starting_structure": "a calculated one from the Alexandria database"}, "ground_state": {"method": "r²SCAN+U", "program": "our DFT code", "energy_above_hull_meV_per_atom": 68, "band_gap_eV": 1.85, "band_gap_with_spin_orbit_eV": 1.84, "magnetic_order": "ferromagnetic", "kind_of_order_is_decided_in_this_method": false}, "notes_on_the_results": {"notes": ["Both edges belong to the majority spin.", "In r²SCAN+U the valence-band top lies elsewhere, at a point near k = (0.52, 0, −0.15).", "The valence top of the majority spin lies 3.42 eV above the other spin's, and the conduction bottom of the majority spin lies 0.22 eV below the other spin's. The two bottoms lie 0.60 eV apart in r²SCAN+U and 0.38 eV apart in r²SCAN.", "By their charge within the atoms' spheres, the states at the top are 59% W d and 18% O p, and those at the bottom 62% W d and 16% O p. Those at the other spin's bottom are 62% W d and 12% O p. In these runs r²SCAN's own gap is 0.67 eV. The electrons' permittivity ε∞, in the RPA on r²SCAN's orbitals, is 4.6 on the finest mesh. The quasiparticles' weights Z are 0.71 at the top and 0.73 at the bottom.", "Convergence: meshes of 8, 12 and 27 k-points, with the screening and the empty bands cut off at 100 eV, put the two edge states 1.65 eV apart. Extrapolating the mesh changes that by +0.02 eV, and extrapolating the basis by 0.00 eV. These steps are numerical, and only their sum is G₀W₀'s gap. The basis's effect was found on a coarse mesh, with cutoffs of up to 380 eV, and carried to these states by a fit on their orbitals. The gap's numerical error is about ±0.07 eV, mostly from the k-mesh. The error of the conduction bottoms' distance is about ±0.07 eV.", "With spin–orbit coupling and the spins along c, the gap is 1.63 eV and the two spins' conduction bottoms lie 0.15 eV apart. The shifts are those of like states in self-consistent r²SCAN+U, at the edges' k-points and others near them in energy. That run has a U of 4 eV, starts from the collinear filling of the d orbitals, and tries no other. These values with the coupling are unsure, since on W the coupling may be strong enough to reorder a shell or to bring another level to the gap, which such shifts would miss.", "The remaining notes are on the crystal's structure and ground state.", "The magnetic order is undecided, since the lowest states are too close to rank with confidence.", "The gap depends on the order: in r²SCAN+U and on the same k-points, another state, with opposed spins and no net moment, has a gap that is 0.10 eV wider.", "A U works against bonds between atoms of Mo or W, and favours moments in their place. In this crystal, atoms of Mo or W have moments, and their polyhedra share edges or faces. Not all such neighbours really bond. But if these do, their moments, their couplings and the gap may be false, and a form with shorter bonds may be more stable. An oxide may also seem much more stable than it is: of 36 with such moments, the U lowered the energy above the hull in 28, and by over 100 meV per atom in 11."]}, "run_times": {"this_property": ["Our DFT code, r²SCAN+U single point with band energies (9 atoms, 288 k-points, bands at 11 k-points, spin-polarised): 9 s on 16 vCPUs (AMD EPYC)."]}}